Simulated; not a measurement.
{"step": "Ti(N(CH3)2)2Cl2* → Ti(CH3NCH2)(N(CH3)2)Cl2* + H*", "face": "C54-TiSi₂(111)", "about": "Part of a network of reactions for the thermal atomic layer deposition of TiSi2 on itself. The slab was cut from the crystal at rev-vdW-DF2's lattice (a = 4.805, b = 8.267, c = 8.541 Å), and is 6.9 Å thick, with its lowest 42% of atoms held and Si outermost. In rev-vdW-DF2 it had the lowest surface energy of 26 endings of 9 low-index faces that aren't polar, each in its smallest cell, at chemical potentials midway between those of the film's equilibria with its two neighbouring solids. In rev-vdW-DF2's tests of this slab with Cl, CO and an adatom, a finer k-mesh than the energies' moved an energy of adsorption by up to 0.01 eV (1.1%), a wider cell (where the site was the same) by 0.006 eV (0.5%), and more held layers by 0.04 eV (3.5%), where the percentages are of those energies' mean size. The film is taken to be this form of the crystal, though it may grow in another, or be amorphous.", "method": "Plane-wave PAW DFT in our DFT code. rev-vdW-DF2 made the structures and vibrations, from starts that learned potentials proposed, and r²SCAN+rVV10, optB88-vdW and RPBE are single points on those structures. optB88-vdW is close kin to rev-vdW-DF2, so their agreement shows little, and RPBE has no dispersion, so it binds large fragments too weakly. A star marks what is adsorbed. Each fragment is alone in its cell on a clean face, where a film that grows is crowded and rough. Energies are electronic, with no zero-point energy unless they say so. The slab is Ti24Si48, with its lowest 30 atoms held, in a cell of 1.36 nm² by 25 Å, with a dipole correction. Its k-mesh is 2×2 shifted for structures and 3×3 for energies, which are extrapolated from a Gaussian smearing of 0.2 eV. Each energy had a search for lower electronic states. rev-vdW-DF2's also tested for a magnet, and the other methods have spin only where it found one. Wavenumbers are with the slab held still, so by the reduced mass the stretch of a bond to one of its atoms is too low, by up to about half where that atom is much the lighter. Reactants and products are each at their lowest found, and apart, from runs that aren't among those timed here. For a metal complex that any cycle doses, a whole silane, H2, O2, O3 and N2O, that is only among the forms in which it lands from the gas. Free molecules and solids were relaxed in rev-vdW-DF2 too, in cells and meshes of their own, and each method has one cutoff for them and the slab. Atoms count as bonded within 1.22 times the sum of their covalent radii plus 0.1 Å, and hollows of different stacking aren't told apart.", "search": "The learned potential PET-MAD began 18 scans and 40 guesses with the bonds half made, and refined the lowest, which it also tried at 24 other places. Another learned potential climbed from 32 copies of the lowest tops. DFT tried 2 of the lowest paths, and a lower one may exist. Moves between sites and conformers are taken to be faster than the step. One calculator jumped between all these structures, which is the likely cause of any warning on its trajectory's energy.", "known_errors": ["Against 15 barriers of small molecules on Ru, Rh, Ir and NiAl, derived from measurements (three are those of functionals that match molecular beams, one of them RPBE), the mean absolute error was 0.41 eV (46% of the mean size) in rev-vdW-DF2, 0.50 (55%) in r²SCAN+rVV10, 0.35 (39%) in optB88-vdW and 0.16 (18%) in RPBE. On average rev-vdW-DF2 put the 7 from the gas 0.56 eV (77%) too low, the 5 splittings on the surface 0.29 eV (31%) too low and the 3 recombinations 0.28 eV (22%) too high. In rev-vdW-DF2, 29 differences between them of over 0.2 eV (0.87 on average) were 58% off, and 86% had the right sign. So rev-vdW-DF2 missed our pass mark (0.2 eV and 25%, with differences under 50% off and 85% right in sign). RPBE met it. Trends between faces are barely tested. No measured case had a halogen, a precursor or a large ligand, or was on Mo or a silicide.", "In all 26 whole reactions that were checked against tabulated enthalpies (of metal halides, carbonyls and RuO₄), all four methods put the way from the gaseous precursor to the film too far uphill, by a mean 1.6 to 1.9 eV a molecule (47% to 57% of the mean size). Their spread doesn't show this error, and how it's shared among the steps is unknown.", "A random 162 steps were searched again on PET-MAD alone, about three times as hard and from another seed. In rev-vdW-DF2 its top was over 0.1 eV lower (about 14% of a typical barrier) in 24, and that much higher in 11. Only 10 of the lower ones were converged saddles that lead to the products, and those were at most 0.5 eV lower.", "As a test of the program alone, VASP made r²SCAN+rVV10 single points on the same structures for 1099 steps of smaller fragments without spin. Its barriers differed from our DFT code's by a mean 0.004 eV (0.6% of their mean size), and by at most 0.03."], "outcome": "The top is a saddle that was converged on DFT's forces, with a negative curvature along its mode. DFT relaxations from its two sides gave the structures before and after it. Those could stop at 0.05 eV/Å, so either may be a shelf and no true minimum.", "top_above_the_reactants_eV": {"rev-vdW-DF2": 1.23, "r²SCAN+rVV10": 1.31, "optB88-vdW": 1.37, "RPBE": 1.34, "range": "0.14 eV, 11% of their mean size (0.14 eV without RPBE)"}, "top_above_the_free_molecule_eV": {"rev-vdW-DF2": -0.5, "r²SCAN+rVV10": -0.54, "optB88-vdW": -0.46, "RPBE": 1.51, "range": "2.05 eV, 272% of their mean size (0.08 eV without RPBE)", "signs": "differ, but only by RPBE's"}, "reaction_energy_eV": {"rev-vdW-DF2": 0.46, "r²SCAN+rVV10": 0.54, "optB88-vdW": 0.59, "RPBE": 0.88, "range": "0.42 eV, 68% of their mean size (0.13 eV without RPBE)", "signs": "agree"}, "rates": {"about": "By transition-state theory, at kT/h over the highest in free energy of the top and the two sides, with no tunnelling, diffusion or count of equivalent paths. Where two fragments meet, a constant is per site, and is to be multiplied by both coverages. The adsorbate's atoms vibrate harmonically on a rigid slab, with imaginary modes and those under 50 cm⁻¹ raised to that, which understates the entropy of what is loosely bound.", "°C": [200, 300, 400], "forward": {"rev-vdW-DF2_zero_point_change_to_the_top_eV": -0.18, "rev-vdW-DF2_prefactor_over_the_top_at_300_°C_per_s": "5.6e+12", "log10_rate_constant_per_s": {"rev-vdW-DF2": [1.5, 3.5, 4.9], "r²SCAN+rVV10": [0.6, 2.8, 4.3], "optB88-vdW": [0.0, 2.3, 3.9], "RPBE": [0.3, 2.5, 4.1], "range": [1.5, 1.2, 1.0], "range_without_RPBE": [1.5, 1.2, 1.0]}}, "backward": {"rev-vdW-DF2_zero_point_change_to_the_top_eV": -0.01, "rev-vdW-DF2_prefactor_over_the_top_at_300_°C_per_s": "2.9e+13", "log10_rate_constant_per_s": {"rev-vdW-DF2": [5.4, 6.8, 7.9], "r²SCAN+rVV10": [5.4, 6.8, 7.9], "optB88-vdW": [5.2, 6.7, 7.8], "RPBE": [8.6, 9.5, 10.1], "range": [3.4, 2.8, 2.3], "range_without_RPBE": [0.2, 0.1, 0.1]}}, "from_the_gas": {"about": "Of an ideal gas that is trapped at every collision, and then either leaves or takes this step, on 15 sites a nm².", "collisions_per_site_and_s_at_10_Pa": [5600.0, 5100.0, 4700.0], "log10_chance_per_collision": {"rev-vdW-DF2": [-2.4, -3.4, -4.0], "r²SCAN+rVV10": [-2.1, -3.1, -3.8], "optB88-vdW": [-2.9, -3.8, -4.3], "RPBE": [-23.9, -21.1, -19.1], "range": [21.8, 18.0, 15.3], "range_without_RPBE": [0.8, 0.7, 0.5]}}}, "in_rev-vdW-DF2": {"apart": {"Ti(N(CH3)2)2Cl2*": "Ti to 2 Si and 1 Ti; N to 1 Si (×2)", "Ti(CH3NCH2)(N(CH3)2)Cl2*": "Ti to 3 Si and 2 Ti; C to 1 Si and 1 Ti; N to 1 Si (×2); Cl to 1 Ti", "H*": "H to 1 Si and 1 Ti"}, "along_the_path": {"before": {"eV_against_the_top_on_the_structures_mesh": -1.11, "parting_C7–H10_Å": 1.1, "bonded": "Ti to 2 Si and 1 Ti; N to 1 Si (×2)"}, "top": {"eV_against_the_top_on_the_structures_mesh": 0.0, "parting_C7–H10_Å": 1.52, "bonded": "Ti to 3 Si and 1 Ti; N to 1 Si (×2); Cl to 1 Si and 1 Ti"}, "after": {"eV_against_the_top_on_the_structures_mesh": -0.39, "parting_C7–H10_Å": 2.23, "bonded": "Ti to 3 Si and 1 Ti; N to 1 Si (×2); H to 1 Ti; Cl to 1 Si and 1 Ti"}}, "at_the_top": {"bonds_to_the_slab_Å": {"Ti1–Si(s)": [2.86, 2.92, 2.94], "Ti1–Ti(s)": [2.89], "N6–Si(s)": [1.84], "N15–Si(s)": [1.85], "Cl20–Si(s)": [2.65], "Cl20–Ti(s)": [2.79]}, "own_bonds_Å": {"Ti1–N6": 2.15, "C2–N6": 1.47, "Ti1–C7": 2.23, "N6–C7": 1.43, "Ti1–H10": 1.84, "Ti1–N15": 2.27, "C11–N15": 1.48, "N15–C16": 1.48, "Ti1–Cl20": 2.53, "Ti1–Cl21": 2.34}, "bader_charge_e": -1.31, "bader_charges_e": {"Ti1": 1.62, "C2": 0.32, "N6": -1.41, "C7": 0.12, "C11": 0.29, "N15": -1.38, "C16": 0.3, "Cl20": -0.65, "Cl21": -0.61}, "work_function_eV": {"clean": 4.68, "with_it": 4.52}, "d_band_centre_of_the_bonded_atoms_when_clean_eV": 1.13, "largest_move_of_a_slab_atom_Å": 0.22, "wavenumbers_cm-1": "1012i 52 57 81 90 106 122 148 160 170 180 189 191 217 224 258 268 273 285 296 320 332 393 426 479 502 516 731 882 903 997 1015 1049 1067 1086 1099 1112 1132 1169 1189 1207 1380 1387 1405 1411 1424 1430 1433 1440 1440 1449 1497 2904 2907 2920 2929 2975 2985 3005 3009 3021 3026 3035", "structure_Å": "Ti1 0.00 0.00 1.67; C2 2.22 2.01 2.95; H3 1.78 2.96 2.62; H4 1.78 1.73 3.92; H5 3.31 2.12 3.04; N6 1.90 0.97 1.95; C7 2.11 -0.41 2.28; H8 3.02 -0.87 1.86; H9 2.00 -0.61 3.35; H10 1.41 -1.01 1.07; C11 -2.04 -2.22 2.70; H12 -1.92 -2.03 3.78; H13 -2.75 -1.48 2.30; H14 -2.47 -3.22 2.55; N15 -0.73 -2.12 2.02; C16 0.24 -3.03 2.67; H17 -0.18 -4.05 2.73; H18 1.17 -3.08 2.08; H19 0.46 -2.67 3.68; Cl20 -1.24 2.20 1.55; Cl21 -0.47 0.23 3.96; Ti(s) 0.81 -0.72 -1.01; Si(s) -0.20 1.58 -0.80; Si(s) -0.81 -2.31 0.19; Si(s) 2.10 1.36 0.15; Ti(s) -2.23 3.10 -0.90"}}, "notes": ["In RPBE the reactant lies above the free molecule at this structure, so that method's rates here mean little."], "run_times": ["a search for a fragment's poses with the learned potential PET-MAD (93 atoms): 564 s on 16 vCPUs (AMD EPYC).", "a search for a step's saddles with the learned potential PET-MAD (93 atoms): 1,083 s on 16 vCPUs (AMD EPYC).", "rev-vdW-DF2 search for a saddle and its ends in our DFT code, with the learned potential PET-MAD choosing the steps (93 atoms): 676 s on 16 vCPUs (AMD EPYC).", "rev-vdW-DF2 relaxation of a slab in our DFT code (72 atoms): 25 s on 16 vCPUs (AMD EPYC).", "rev-vdW-DF2 single point on a slab in our DFT code, with a search for lower electronic states, 3 runs (72 to 93 atoms): 14 to 370 s each on 16 vCPUs (AMD EPYC).", "r²SCAN+rVV10 single point on a slab in our DFT code, with a search for lower electronic states, 2 runs (72 to 93 atoms): 85 to 189 s each on 16 vCPUs (AMD EPYC).", "optB88-vdW single point on a slab in our DFT code, with a search for lower electronic states, 2 runs (72 to 93 atoms): 27 to 70 s each on 16 vCPUs (AMD EPYC).", "RPBE single point on a slab in our DFT code, with a search for lower electronic states, 2 runs (72 to 93 atoms): 19 to 42 s each on 16 vCPUs (AMD EPYC).", "searches for saddles and their ends with a learned potential, and not DFT (93 atoms): 30 s on one shared H100.", "rev-vdW-DF2 force constants of an adsorbate by finite differences in our DFT code, 4 runs (93 atoms): 546 to 710 s each on 16 vCPUs (AMD EPYC)."]}